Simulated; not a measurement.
{"material": "amorphous SiO₂/largely crystalline HfO₂ with an oxide layer of 75% Sr and 25% La", "family": "dipole layers between amorphous silica and largely crystalline hafnia", "design": {"dopant": "La", "codopant": "Sr", "share": 75}, "added_cations_1e14_per_cm2": {"La": 1.81, "Sr": 5.44}, "method": "Learned potentials made this structure. NEP89 quenched the two films, and PET-MAD relaxed them, and then, with every mass set to 25 u, melted the middle of the stack at 5000 K, held it at 3200 K for 4.5 ps, cooled it to 1400 K in 9 ps and then to 100 K, and relaxed it. r²SCAN at 500 eV (PAW, Γ point, dipole correction) then relaxed it for up to 12 steps, towards 0.12 eV/Å. Atoms tagged 0 stayed where the potentials put them, and those tagged 2 moved as one body. The undoped stacks' and crystalline oxides' values were calculated beforehand in the DFT code, with the same PAW files. A threshold shift is the vacuum step of a blank, which is the same stack with a layer of HfO₂, less this stack's.", "check_against_measurements": "This method missed its check: for six elements, differences between mean shifts were 0.32 V off, where 0.25 was allowed and predicting no change gives 0.44. That supports a large change's direction, and not its size. The other quantities are unchecked. Measured with Sr alone, in other stacks: the most negative of five caps of unknown dose (Kirsch et al., Applied Physics Letters, 2008), whose shifts were 0.25 to 0.6 V in size (Sivasubramani et al., VLSI Symposium 2007).", "limits": "There is no silicon channel, gate metal or fixed charge, and the layer was put at the interface by hand. The potentials have no explicit long-range electrostatics. PET-MAD's energies favour large dipoles more than r²SCAN's do, so it probably exaggerates differences between layers. The slab's free faces can set its gap. The melt's height is fixed by an assumed volume for each oxide, which the added thickness mostly repeats.", "note": "This is one small glass. Its step scatters from glass to glass by 0.6 to 1.2 V, depending on the layer, so only the mean of many is a prediction. A state's shares are as the DFT code divides it among the atoms, and another division would give other shares.", "zero_of_the_shifts": "The blank only adds HfO₂ to HfO₂, which should shift nothing, yet its vacuum step lies 0.26 ± 0.05 V from that of the stack with no layer, for an unknown cause. So the zero of these shifts is unsure by about that much, and those from the blank were mostly more negative than the measured ones.", "threshold_shift_of_all_cells_V": {"mean": -1.017, "standard_error": 0.077, "cells": 128, "mean_from_the_stack_with_no_layer": -0.752}, "r2SCAN": {"vacuum_step_hafnia_less_silica_eV": 0.231, "slab_gap_eV": 3.579, "highest_filled_state_shares": {"O": 0.95, "Si": 0.0, "Hf": 0.04, "Sr": 0.01, "La": 0.01}, "lowest_empty_state_shares": {"O": 0.67, "Si": 0.29, "Hf": 0.01, "Sr": 0.03, "La": 0.01}, "threshold_shift_V": -1.286, "largest_force_left_eV_per_angstrom": 0.062, "dopants": {"La": {"effective_coordination_number": 4.7, "oxygen_bond_angstrom": 2.405, "share_of_its_oxygens_on_Si": 0.33, "share_of_its_oxygens_on_Hf": 0.67}, "Sr": {"effective_coordination_number": 5.47, "oxygen_bond_angstrom": 2.5, "share_of_its_oxygens_on_Si": 0.23, "share_of_its_oxygens_on_Hf": 0.77}}, "Si_O_Si_bridges": 45, "oxygens_on_one_Si": 6, "O_O_bonds": 0}, "structure_from_the_learned_potentials": {"cell_angstrom": [10.5, 10.5, 29.0], "elements": "O Si O O O Si Si Si Si O O Si O O Si O O Si O O O Si O O O O O Si Si Si O O O O O Si O Si O Si O O O Si Si O O O Si Si O O Si O Si O O O O O O Si O O Si O O O O O O Si Hf O O Hf O Hf O Hf O O Hf O Hf O O O O O Hf Hf Hf O O Hf O O O Hf O Hf O Hf O O O O Hf Hf Hf Hf O Hf O O O Hf O O O O O Hf O Hf O O O O Hf O O O O Hf O O O O O Hf O O O O O O O Sr Sr Sr O La O O Sr La O Sr Sr", "tags": "00010110100001111010110111100011010001011100000110011110100001100101011122221121112222111111222122112222111122111222211221212211111221112122221111111111111111111", "positions_angstrom": [[9.705, 2.914, 5.206], [5.353, 4.503, 6.617], [2.316, 9.972, 5.731], [5.099, 4.013, 10.476], [0.91, 6.389, 7.546], [9.092, 6.538, 12.155], [4.45, 9.298, 13.526], [0.956, 6.766, 5.947], [0.398, 8.64, 13.283], [6.154, 0.969, 7.812], [7.594, 1.298, 5.644], [10.492, 2.656, 8.356], [0.578, 3.699, 7.261], [6.945, 8.705, 9.862], [1.97, 0.26, 11.947], [1.641, 6.776, 10.198], [1.902, 10.19, 10.378], [9.18, 1.547, 5.983], [5.261, 0.013, 10.235], [6.654, 5.392, 6.237], [0.046, 5.707, 12.021], [1.545, 6.376, 11.792], [1.204, 1.643, 8.734], [0.604, 10.171, 12.761], [9.188, 2.112, 11.698], [3.228, 10.076, 12.729], [8.158, 5.762, 13.161], [7.882, 5.614, 7.243], [3.874, 9.891, 6.267], [2.011, 6.292, 8.732], [9.462, 7.982, 12.878], [6.292, 6.265, 9.846], [5.508, 2.968, 6.1], [2.58, 5.419, 12.554], [10.183, 0.298, 5.633], [0.75, 9.684, 6.196], [4.953, 0.424, 5.565], [7.533, 7.254, 9.521], [9.308, 1.839, 7.581], [3.999, 3.702, 9.276], [9.888, 0.018, 9.986], [1.856, 1.832, 12.056], [0.666, 5.363, 5.124], [6.073, 1.426, 6.247], [3.725, 6.947, 6.43], [9.153, 5.271, 6.398], [5.13, 4.514, 8.238], [2.651, 4.632, 9.105], [8.631, 3.048, 10.428], [10.303, 4.247, 5.94], [4.221, 5.457, 5.972], [9.948, 3.505, 9.622], [0.856, 0.101, 9.206], [7.654, 10.39, 11.629], [6.435, 4.668, 9.676], [3.804, 10.355, 7.831], [7.886, 1.749, 9.764], [2.442, 7.147, 5.494], [4.506, 8.368, 6.192], [0.769, 9.697, 7.829], [0.193, 8.203, 5.73], [6.331, 9.606, 11.065], [5.594, 8.992, 12.345], [7.91, 7.113, 7.893], [4.909, 0.551, 8.781], [1.551, 7.798, 12.539], [7.689, 4.542, 8.464], [4.11, 2.1, 9.015], [3.37, 6.848, 8.026], [3.978, 7.819, 14.089], [8.705, 6.889, 10.589], [8.714, 0.765, 10.8], [0.881, 6.549, 23.437], [0.873, 2.546, 21.869], [0.881, 5.072, 22.053], [4.379, 1.295, 23.45], [9.607, 9.0, 20.201], [2.87, 10.322, 18.58], [2.631, 5.398, 23.87], [0.915, 2.734, 19.804], [6.09, 3.322, 20.045], [2.238, 2.401, 14.901], [6.129, 3.958, 22.343], [6.131, 0.146, 23.876], [0.878, 1.292, 23.449], [7.877, 10.325, 22.055], [8.182, 8.777, 17.938], [3.841, 3.737, 17.873], [2.718, 6.558, 19.13], [9.631, 3.846, 20.216], [3.603, 5.777, 14.492], [4.187, 2.672, 19.604], [7.88, 6.548, 23.44], [4.376, 7.795, 21.862], [0.879, 10.327, 22.048], [8.704, 2.748, 16.184], [2.628, 2.588, 23.824], [7.874, 2.548, 21.864], [0.625, 6.521, 17.709], [9.424, 10.277, 18.556], [6.132, 7.838, 23.817], [7.879, 1.296, 23.448], [4.38, 10.323, 22.061], [2.629, 3.956, 22.348], [4.566, 1.109, 18.373], [8.053, 6.256, 17.906], [9.43, 0.939, 16.869], [9.67, 2.49, 14.477], [6.129, 9.21, 22.345], [9.628, 9.212, 22.334], [4.471, 7.664, 19.748], [9.613, 5.056, 18.356], [4.206, 8.819, 18.099], [4.38, 6.542, 23.445], [2.623, 7.841, 23.815], [9.622, 2.592, 23.826], [7.875, 7.798, 21.855], [0.875, 7.692, 19.575], [8.184, 3.468, 18.141], [9.63, 5.403, 23.867], [4.379, 5.072, 22.054], [2.606, 0.226, 16.665], [9.63, 7.843, 23.805], [2.391, 5.243, 17.501], [4.376, 2.544, 21.864], [2.628, 9.209, 22.34], [3.981, 6.19, 16.511], [9.402, 4.652, 16.267], [2.628, 3.845, 20.289], [6.15, 8.874, 20.185], [7.816, 7.544, 19.559], [9.631, 0.148, 23.865], [6.13, 5.396, 23.868], [9.681, 6.517, 19.853], [0.511, 8.617, 14.884], [7.985, 2.396, 19.785], [2.625, 0.146, 23.868], [9.937, 1.359, 19.718], [7.879, 5.075, 22.052], [0.882, 7.797, 21.851], [6.126, 2.589, 23.819], [9.628, 3.96, 22.349], [5.979, 6.432, 19.446], [2.632, 8.954, 20.228], [0.897, 3.852, 18.123], [7.537, 4.132, 10.874], [2.417, 1.385, 19.721], [1.904, 5.281, 15.414], [7.581, 0.702, 18.964], [9.312, 6.966, 15.795], [6.886, 3.747, 13.388], [0.655, 0.615, 15.273], [0.901, 9.315, 18.267], [0.957, 3.484, 13.446], [4.925, 10.222, 14.764], [4.789, 4.281, 14.421], [2.639, 8.323, 16.181], [4.126, 1.978, 15.785], [6.813, 2.71, 15.687], [6.184, 10.048, 17.413], [6.068, 4.901, 17.533]]}, "structure_after_r2SCAN": {"cell_angstrom": [10.5, 10.5, 29.0], "elements": "O Si O O O Si Si Si Si O O Si O O Si O O Si O O O Si O O O O O Si Si Si O O O O O Si O Si O Si O O O Si Si O O O Si Si O O Si O Si O O O O O O Si O O Si O O O O O O Si Hf O O Hf O Hf O Hf O O Hf O Hf O O O O O Hf Hf Hf O O Hf O O O Hf O Hf O Hf O O O O Hf Hf Hf Hf O Hf O O O Hf O O O O O Hf O Hf O O O O Hf O O O O Hf O O O O O Hf O O O O O O O Sr Sr Sr O La O O Sr La O Sr Sr", "tags": "00010110100001111010110111100011010001011100000110011110100001100101011122221121112222111111222122112222111122111222211221212211111221112122221111111111111111111", "positions_angstrom": [[9.705, 2.914, 5.206], [5.353, 4.503, 6.617], [2.316, 9.972, 5.731], [5.129, 4.012, 10.471], [0.91, 6.389, 7.546], [9.125, 6.751, 12.034], [4.5, 9.387, 13.45], [0.956, 6.766, 5.947], [0.392, 8.858, 13.09], [6.154, 0.969, 7.812], [7.594, 1.298, 5.644], [10.492, 2.656, 8.356], [0.578, 3.699, 7.261], [6.947, 8.738, 9.812], [2.11, 0.393, 11.797], [1.612, 6.878, 10.14], [1.988, 10.174, 10.29], [9.18, 1.547, 5.983], [5.282, 0.05, 10.233], [6.654, 5.392, 6.237], [0.058, 5.89, 12.008], [1.558, 6.542, 11.743], [1.204, 1.643, 8.734], [0.721, 10.382, 12.616], [9.262, 2.113, 11.632], [3.344, 10.228, 12.621], [8.128, 6.132, 13.088], [7.882, 5.614, 7.243], [3.874, 9.891, 6.267], [2.011, 6.292, 8.732], [9.5, 8.283, 12.49], [6.29, 6.282, 9.841], [5.508, 2.968, 6.1], [2.633, 5.571, 12.401], [10.183, 0.298, 5.633], [0.75, 9.684, 6.196], [4.953, 0.424, 5.565], [7.518, 7.282, 9.487], [9.308, 1.839, 7.581], [4.004, 3.704, 9.291], [9.914, 0.006, 9.963], [2.03, 1.963, 11.714], [0.666, 5.363, 5.124], [6.073, 1.426, 6.247], [3.725, 6.947, 6.43], [9.153, 5.271, 6.398], [5.13, 4.514, 8.238], [2.658, 4.651, 9.131], [8.647, 3.054, 10.41], [10.303, 4.247, 5.94], [4.221, 5.457, 5.972], [9.946, 3.542, 9.59], [0.88, 0.097, 9.196], [7.676, 10.411, 11.594], [6.453, 4.686, 9.677], [3.804, 10.355, 7.831], [7.901, 1.76, 9.743], [2.442, 7.147, 5.494], [4.506, 8.368, 6.192], [0.769, 9.697, 7.829], [0.193, 8.203, 5.73], [6.36, 9.627, 11.036], [5.627, 8.966, 12.284], [7.91, 7.113, 7.893], [4.909, 0.551, 8.781], [1.593, 7.966, 12.475], [7.689, 4.542, 8.464], [4.116, 2.109, 9.0], [3.37, 6.848, 8.026], [3.942, 7.961, 14.019], [8.746, 6.887, 10.448], [8.749, 0.768, 10.774], [0.748, 6.678, 23.058], [0.739, 2.676, 21.489], [0.747, 5.201, 21.674], [4.246, 1.424, 23.07], [9.471, 9.118, 19.83], [2.8, 10.427, 18.241], [2.497, 5.528, 23.49], [0.77, 2.828, 19.439], [5.965, 3.434, 19.653], [2.328, 2.468, 14.552], [5.995, 4.087, 21.964], [5.998, 0.276, 23.496], [0.744, 1.421, 23.069], [7.744, 10.455, 21.675], [8.099, 8.869, 17.55], [3.742, 3.783, 17.518], [2.566, 6.664, 18.832], [9.506, 3.968, 19.84], [3.603, 5.918, 14.37], [4.059, 2.762, 19.269], [7.746, 6.677, 23.06], [4.242, 7.925, 21.482], [0.746, 10.456, 21.668], [8.66, 2.873, 15.875], [2.494, 2.718, 23.444], [7.741, 2.677, 21.484], [0.51, 6.625, 17.373], [9.306, 10.394, 18.201], [5.998, 7.967, 23.437], [7.745, 1.426, 23.068], [4.247, 10.452, 21.681], [2.496, 4.086, 21.968], [4.485, 1.192, 18.072], [7.894, 6.367, 17.603], [9.416, 1.104, 16.573], [9.745, 2.675, 14.23], [5.995, 9.339, 21.965], [9.495, 9.342, 21.954], [4.338, 7.745, 19.398], [9.486, 5.192, 18.007], [4.081, 8.889, 17.756], [4.246, 6.672, 23.065], [2.489, 7.97, 23.435], [9.488, 2.722, 23.446], [7.741, 7.927, 21.475], [0.734, 7.817, 19.24], [8.073, 3.578, 17.785], [9.497, 5.532, 23.488], [4.245, 5.201, 21.674], [2.603, 0.264, 16.312], [9.496, 7.972, 23.425], [2.281, 5.282, 17.262], [4.242, 2.673, 21.485], [2.494, 9.338, 21.96], [3.883, 6.3, 16.354], [9.193, 4.838, 15.911], [2.483, 3.974, 19.883], [6.024, 8.992, 19.788], [7.68, 7.668, 19.225], [9.497, 0.278, 23.486], [5.996, 5.526, 23.488], [9.55, 6.638, 19.51], [0.326, 8.801, 14.683], [7.866, 2.493, 19.419], [2.491, 0.275, 23.489], [9.794, 1.461, 19.388], [7.745, 5.204, 21.672], [0.748, 7.926, 21.471], [5.993, 2.718, 23.439], [9.494, 4.089, 21.969], [5.853, 6.526, 19.141], [2.508, 9.078, 19.864], [0.731, 3.918, 17.726], [7.574, 4.156, 10.861], [2.28, 1.502, 19.339], [1.878, 5.338, 15.169], [7.469, 0.811, 18.568], [9.04, 7.187, 15.539], [6.897, 4.055, 13.296], [0.667, 0.782, 15.069], [0.795, 9.432, 17.91], [1.052, 3.582, 13.183], [5.089, 10.324, 14.612], [4.847, 4.48, 14.332], [2.327, 8.313, 16.03], [4.198, 2.052, 15.524], [6.792, 2.712, 15.327], [6.062, 10.075, 17.092], [5.963, 4.977, 17.263]]}, "run_times": ["melt and quench of 2 cells with the learned potential PET-MAD, 64 runs (161 atoms): 2,054 to 5,359 s each on 4 vCPUs (AMD EPYC, Intel Xeon).", "r²SCAN relaxation, 128 runs (161 atoms): 134 to 1,491 s each on 16 vCPUs (AMD EPYC, Intel Xeon).", "HSE06 single point, 4 runs (161 atoms): 350 to 534 s each on 16 vCPUs (AMD EPYC)."]}